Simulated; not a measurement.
{"formula": "CsBr", "space_group": "Fm-3m", "property": "Seebeck coefficient against doping and temperature", "of": {"carriers": "electrons"}, "method": {"name": "Boltzmann equation at a constant relaxation time, on r²SCAN's bands with spin–orbit coupling and without rVV10", "program": "The DFT code and BoltzTraP2 26.3.1", "known_error": "In our only tests with gaps over 1 eV in r²SCAN, on three oxides and TiCoSb, whose gaps reach 2.2 eV, it fell short of all 14 measured coefficients, typically by a third."}, "notes": ["BoltzTraP2 interpolated the bands from 80 k-points that symmetry leaves distinct, and misses further points near the edges by about 1 meV.", "Each mass is that of one parabolic band with as many electrons and the same conductivity or Seebeck coefficient.", "While one sign of carrier conducts, the coefficient depends on how the relaxation time changes with energy, and not on its length. The second set of values has scattering in proportion to the density of states, which in doped crystals missed measurements by more, nearly always falling short, and sometimes had the wrong sign.", "Doping only moves the Fermi level in the static crystal's bands, which is crude at 10²¹ per cm³. Phonon drag and polarons are left out, and whether the crystal can be so doped or so heated isn't calculated.", "The remaining notes are on the crystal's structure and ground state.", "The gap of a halide in r²SCAN+rVV10 is typically 25 to 35% too narrow, by our tests."], "caution": "Some of these results are doubtful; see the notes after them.", "values": {"net_doping_per_cm3": [1e+18, 1e+19, 1e+20, 1e+21], "seebeck_coefficient_microvolt_per_K": {"300 K": [-370, -183, -54, null], "600 K": [-461, -267, -104, null], "900 K": [-522, -326, -156, null]}, "seebeck_coefficient_with_scattering_by_density_of_states_microvolt_per_K": {"300 K": [-321, -142, -33, null], "600 K": [-411, -219, -65, null], "900 K": [-461, -266, -92, null]}, "conductivity_over_relaxation_time_1e18_per_ohm_m_s": {"300 K": [0.072, 0.72, 6.7, null], "600 K": [0.07, 0.7, 6.6, null], "900 K": [0.068, 0.67, 6.4, null]}, "fermi_level_above_the_conduction_band_bottom_eV": {"300 K": [-0.04, 0.03, 0.19, null], "600 K": [-0.15, -0.02, 0.18, null], "900 K": [-0.27, -0.08, 0.16, null]}, "conductivity_mass_in_electron_masses": {"300 K": [0.39, 0.39, 0.42, null], "600 K": [0.4, 0.4, 0.43, null], "900 K": [0.42, 0.42, 0.44, null]}, "seebeck_mass_in_electron_masses": {"300 K": [0.38, 0.38, 0.39, null], "600 K": [0.39, 0.39, 0.41, null], "900 K": [0.41, 0.42, 0.46, null]}, "highest_power_factor_over_relaxation_time_1e10_W_per_m_K2_s": {"300 K": 5.0, "600 K": 19, "900 K": 40}, "doping_at_that_power_factor_per_cm3": {"300 K": 5e+20, "600 K": 6e+20, "900 K": 7e+20}, "seebeck_coefficient_at_that_power_factor_microvolt_per_K": {"300 K": -40, "600 K": -75, "900 K": -103}, "with_a_coefficient_of_at_least_100_microvolt_per_K": {"highest_power_factor_over_relaxation_time_1e10_W_per_m_K2_s": {"300 K": 2.6, "600 K": 7.3}, "doping_at_that_power_factor_per_cm3": {"300 K": 2e+19, "600 K": 7e+19}, "seebeck_coefficient_at_that_power_factor_microvolt_per_K": {"300 K": -129, "600 K": -126}}, "gap_of_these_bands_eV": 4.84}, "structure": {"cell": {"a": 7.223}, "sites": [["Cs", "4a", 0, 0, 0], ["Br", "4b", 0.5, 0.5, 0.5]], "relaxed_in": "r²SCAN+rVV10", "starting_structure": "a calculated one from the Materials Project"}, "ground_state": {"method": "r²SCAN+rVV10", "program": "dft", "energy_above_hull_meV_per_atom": 42, "magnetic_order": "none"}, "notes_on_the_results": {"notes": ["The bands have a gap of 4.84 eV, against a gap of 5.01 eV without spin–orbit coupling. Without spin–orbit coupling the ground state has a narrower gap, of 4.87 eV, but these bands' own was kept.", "Within 0.3 eV of their bottom, the conduction bands have minima at Γ (one valley).", "A null Seebeck coefficient at one doping is where the Fermi level would lie over 0.5 eV beyond the gap, which wasn't calculated.", "The highest power factor is sought among the dopings of 10¹⁷ to 10²¹ per cm³ that give the coefficient the carriers' own sign, and leave the Fermi level within 0.5 eV of the gap. At 300, 600 and 900 K it is still rising at one of those limits. At 300 and 600 K its coefficient is under 100 μV/K in size, so the carriers' own conduction of heat would leave a poor thermoelectric.", "The remaining notes are on the crystal's structure and ground state.", "The crystal lies 42 meV per atom above another structure of this formula, a measured one (COD 9008788) in space group Pm-3m."]}, "run_times": {"this_property": ["r²SCAN single point, 2 runs (2 atoms): 5 s (5×5×5 k-mesh) and 5 s (432 k-points) on 4 vCPUs (AMD EPYC).", "r²SCAN single point with band energies, 2 runs (2 atoms, 5×5×5 k-mesh): 3 s (bands at 5 k-points) and 8 s (bands at 29 k-points) on 4 vCPUs (AMD EPYC).", "r²SCAN+SOC single point with band energies, 3 runs (2 atoms, 5×5×5 k-mesh): from 7 s (bands at 11 k-points) to 14 s (bands at 71 k-points) on 4 vCPUs (Intel Xeon), summing to 32 s.", "BoltzTraP2, band interpolation and Boltzmann transport (2 atoms, 5 bands, 80 irreducible k-points): 9 s on 4 vCPUs (AMD EPYC).", "BoltzTraP2, band interpolation and search for valleys (2 atoms, 5 bands, 80 irreducible k-points): 6 s on 4 vCPUs (AMD EPYC).", "Together these used 4.5 vCPU-minutes."]}}